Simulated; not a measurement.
{"formula": "LaPt2Ge2", "space_group": "P2_1/m", "property": "plasma frequency and Fermi velocity", "method": {"name": "r²SCAN", "program": "The DFT code and BoltzTraP2 26.3.1", "known_error": "In our tests on 28 metals, its plasma frequencies missed the measured ones by 13% in the median and were mostly too high, most of all in the magnets Fe and FeSn, at 1.7 and 2.6 times the measured."}, "notes": ["BoltzTraP2 interpolated the bands from 784 irreducible k-points. The sums over the Fermi surface are at 300 K, without spin–orbit coupling. The plasma frequency is Drude's, unscreened. All electrons are taken to have one mean free path λ, which isn't calculated. Correlations that make electrons heavier are left out."], "caution": "The crystal's structure or ground state is in some doubt; see the notes after the results.", "structure": {"cell": {"a": 4.443, "b": 4.429, "c": 9.911, "beta": 90.53}, "sites": [["La", "2e", 0.248, 0.25, 0.2546], ["Pt", "2e", 0.2539, 0.25, 0.6215], ["Pt", "2e", 0.7776, 0.25, 0.0011], ["Ge", "2e", 0.2703, 0.25, 0.8737], ["Ge", "2e", 0.7519, 0.25, 0.5003]], "relaxed_in": "r²SCAN", "starting_structure": "a calculated one from the Open Quantum Materials Database"}, "values": {"plasma_frequency_eV": 4.4, "rms_fermi_velocity_1e5_m_per_s": 5.55, "resistivity_times_mean_free_path_1e-16_ohm_m2": 14.7, "lowest_plasma_frequency_eV": 2.15, "highest_plasma_frequency_eV": 5.25, "resistivity_times_mean_free_path_along_best_axis_1e-16_ohm_m2": 10.5, "resistivity_times_mean_free_path_along_worst_axis_1e-16_ohm_m2": 53.3}, "ground_state": {"method": "r²SCAN", "program": "dft", "energy_above_hull_meV_per_atom": 11, "magnetic_order": "none"}, "notes_on_the_results": {"notes": ["The plasma frequency is 5.25 eV along b, 5.09 along a and 2.15 along c, with a root mean square of 4.40. On their own k-mesh, these sums have 0.47 states per eV and atom at the Fermi level.", "The resistivity times λ is 10.5 × 10⁻¹⁶ Ω m² along b, 11.1 along a and 53.3 along c, with a harmonic mean of 14.7.", "The remaining notes are on the crystal's structure and ground state.", "The crystal lies 11 meV per atom above another structure of this formula, one from the Materials Project in space group P2_1/c."]}, "run_times": {"this_property": ["r²SCAN single point with band energies, 5 runs (10 atoms, 252 k-points): from 18 s (bands at 113 k-points) to 32 s (bands at 306 k-points) on 16 vCPUs, summing to 2.2 min.", "BoltzTraP2, band interpolation and Boltzmann transport, 3 runs (10 atoms, 6 bands): from 3 s (113 irreducible k-points) to 5 s (784 irreducible k-points) on 4 vCPUs (Intel Xeon), summing to 12 s.", "Together these used 37 vCPU-minutes."]}}